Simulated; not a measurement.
{"formula": "C19H16N2O4", "space_group": "P1", "property": "relaxed structure and formation energy", "method": {"name": "r²SCAN+rVV10", "program": "dft", "known_error": "On molecular and organic crystals with hydrogen in our tests, none with a Hubbard U, it put 14 formation energies 0.1 eV per atom below their measured enthalpies, and made volumes 5% too small, on average. Its competing phases and elements may have used any of our builds. Put on one zero, their energies agreed within 0.13 meV per atom in nine of ten, but about one magnetic run in fifty ended in another state."}, "notes": ["The hull is built from a list of measured and predicted phases of these elements, in the same method. Most of those were relaxed by a learned potential and then loosely by DFT, which in a few left the potential's cell as it was.", "The formation energy leaves out zero-point energy, which matters with so much hydrogen.", "The cohesive energy is relative to free atoms, and not to free molecules.", "An organic compound can lie far above the hull and still keep, since its bonds change only over high barriers.", "The groups are judged by their atoms' distances, and leave out bonds to metals.", "A label such as C1 counts that element's sites, in the structure's order.", "The formation energy is relative to graphite, H₂ molecules, O₂ molecules and N₂ molecules.", "Our list of phases has no other structure of this formula, so none was compared."], "caution": "Some of these results are doubtful; see the notes after them.", "structure": {"cell": {"a": 3.7, "b": 10.17, "c": 10.824, "alpha": 65.52, "beta": 85.98, "gamma": 89.56}, "sites": [["C", "1a", 0, 0, 0], ["C", "1a", 0.0036, 0.3244, 0.6657], ["C", "1a", 0.0542, 0.2379, 0.7993], ["C", "1a", 0.1753, 0.9342, 0.4216], ["C", "1a", 0.2201, 0.842, 0.5553], ["C", "1a", 0.3044, 0.5649, 0.0788], ["C", "1a", 0.3289, 0.6192, 0.8356], ["C", "1a", 0.3671, 0.4739, 0.2113], ["C", "1a", 0.3765, 0.7071, 0.5844], ["C", "1a", 0.3977, 0.5214, 0.974], ["C", "1a", 0.4223, 0.7731, 0.3427], ["C", "1a", 0.4388, 0.6033, 0.7215], ["C", "1a", 0.48, 0.6745, 0.4733], ["C", "1a", 0.5521, 0.3853, 0.0112], ["C", "1a", 0.6021, 0.3012, 0.1467], ["C", "1a", 0.7446, 0.1199, 0.6392], ["C", "1a", 0.7934, 0.0333, 0.7754], ["C", "1a", 0.8444, 0.2657, 0.5851], ["C", "1a", 0.9486, 0.0916, 0.858], ["H", "1a", 0.0575, 0.0397, 0.3964], ["H", "1a", 0.0881, 0.4371, 0.6192], ["H", "1a", 0.1341, 0.8753, 0.6356], ["H", "1a", 0.1793, 0.2814, 0.8622], ["H", "1a", 0.1907, -0.007, 0.1685], ["H", "1a", 0.1847, 0.6691, 0.0574], ["H", "1a", 0.1803, 0.7145, 0.8274], ["H", "1a", 0.2959, 0.505, 0.2941], ["H", "1a", 0.5024, 0.7519, 0.2544], ["H", "1a", 0.5891, 0.5087, 0.728], ["H", "1a", 0.6046, 0.5727, 0.4881], ["H", "1a", 0.6333, 0.3433, 0.9367], ["H", "1a", 0.6145, 0.0741, 0.5787], ["H", "1a", 0.6856, 0.3156, 0.3996], ["H", "1a", 0.721, 0.1956, 0.1761], ["H", "1a", 0.7431, 0.854, 0.9247], ["O", "1a", 0.1501, 0.064, 0.0674], ["O", "1a", 0.6878, 0.8935, 0.8267], ["O", "1a", 0.7947, 0.3581, 0.4574], ["O", "1a", 0.9077, 0.8694, 0.0533], ["N", "1a", 0.2724, 0.9011, 0.3165], ["N", "1a", 0.5123, 0.3433, 0.2466]], "relaxed_in": "r²SCAN+rVV10", "before_relaxation": {"source": "a measured one from the Crystallography Open Database", "space_group": "P1", "cell": {"a": 3.811, "b": 10.342, "c": 10.844, "alpha": 65.84, "beta": 85.83, "gamma": 89.45}, "sites": [["C", "1a", 0, 0, 0], ["C", "1a", 0.0035, 0.3242, 0.6718], ["C", "1a", 0.0502, 0.2352, 0.8022], ["C", "1a", 0.1758, 0.9333, 0.4205], ["C", "1a", 0.2232, 0.8436, 0.5543], ["C", "1a", 0.3038, 0.5645, 0.0798], ["C", "1a", 0.3325, 0.6239, 0.8349], ["C", "1a", 0.3646, 0.4738, 0.211], ["C", "1a", 0.3765, 0.7114, 0.584], ["C", "1a", 0.3989, 0.5253, 0.9735], ["C", "1a", 0.4181, 0.7743, 0.3437], ["C", "1a", 0.4406, 0.6104, 0.7212], ["C", "1a", 0.4767, 0.6782, 0.4739], ["C", "1a", 0.557, 0.3924, 0.0083], ["C", "1a", 0.6071, 0.3087, 0.1417], ["C", "1a", 0.748, 0.1268, 0.6415], ["C", "1a", 0.7945, 0.0393, 0.7741], ["C", "1a", 0.8422, 0.2677, 0.5886], ["C", "1a", 0.9517, 0.0935, 0.86], ["H", "1a", 0.0734, 0.0206, 0.4024], ["H", "1a", 0.0741, 0.4191, 0.6376], ["H", "1a", 0.1537, 0.8712, 0.6238], ["H", "1a", 0.1552, 0.2721, 0.856], ["H", "1a", 0.166, 0.004, 0.1475], ["H", "1a", 0.1997, 0.6513, 0.0625], ["H", "1a", 0.2022, 0.7034, 0.8256], ["H", "1a", 0.2967, 0.5023, 0.2801], ["H", "1a", 0.4851, 0.7503, 0.2718], ["H", "1a", 0.5674, 0.5303, 0.7298], ["H", "1a", 0.5819, 0.5923, 0.4878], ["H", "1a", 0.6272, 0.3614, 0.9412], ["H", "1a", 0.6506, 0.0896, 0.5865], ["H", "1a", 0.7018, 0.3242, 0.4213], ["H", "1a", 0.7092, 0.2209, 0.1622], ["H", "1a", 0.7356, 0.8602, 0.902], ["O", "1a", 0.146, 0.0623, 0.0697], ["O", "1a", 0.692, 0.9007, 0.8224], ["O", "1a", 0.7973, 0.3628, 0.4632], ["O", "1a", 0.918, 0.8712, 0.0533], ["N", "1a", 0.2711, 0.8992, 0.3166], ["N", "1a", 0.5157, 0.3473, 0.245]]}}, "values": {"formation_energy_eV_per_atom": -0.203, "energy_above_hull_meV_per_atom": 199, "cohesive_energy_eV_per_atom": 5.2, "band_gap_eV": 1.96, "gap_is_direct": false, "least_direct_gap_eV": 2.23, "density_g_per_cm3": 1.51, "volume_Å3_per_atom": 9.02, "magnetic_order": "none", "covalent_groups_of_non_metals_per_formula_unit": {"C7H6O4": 1, "C12H10N2": 1}, "dimensions_of_bonding": 0, "is_polar": true, "nearest_neighbours_Å": {"H–O": 1.0, "C–H": 1.08, "C–O": 1.25, "C–N": 1.34, "C–C": 1.35}, "neighbours": {"C1": "2 O at 1.25 and 1.31 Å (123° apart) and 1 C at 1.46 Å", "C2, C3, C5, C6, C7, C12, C13, C14 and C16": "1 H at 1.08 to 1.09 Å and 2 C at 1.35 to 1.45 Å (C–C–C 119 to 126°)", "C4, C8, C11 and C15": "1 H at 1.08 to 1.09 Å, 1 N at 1.34 Å and 1 C at 1.38 Å (N–C–C 123°)", "C9, C10 and C19": "3 C at 1.40 to 1.46 Å", "C17 and C18": "1 O at 1.34 Å and 2 C at 1.39 to 1.41 Å", "H1, H2, H3, H4, H6, H7, H8, H9, H10, H11, H12, H13 and H15": "1 C at 1.08 to 1.09 Å", "H5 and H14": "1 O at 1.00 to 1.05 Å, facing 1 N at 1.53 to 1.73 Å (O–H···N 148 to 174°)", "H16": "1 O at 1.00 Å, facing 1 O at 1.62 Å (O–H···O 152°)", "O1, O2 and O3": "1 H at 1.00 to 1.05 Å and 1 C at 1.31 to 1.34 Å", "O4": "1 C at 1.25 Å", "N1 and N2": "2 C at 1.34 Å (117 to 118° apart)"}, "lowest_mixture_of_other_formulas": [{"formula": "C", "share_of_atoms": 0.451}, {"formula": "NH3·H2O", "space_group": "Pbca", "share_of_atoms": 0.342, "formation_energy_eV_per_atom": -0.675}, {"formula": "H2O", "space_group": "R-3", "share_of_atoms": 0.146, "formation_energy_eV_per_atom": -1.067, "structure_is_from": "the Materials Project"}, {"formula": "CH4", "space_group": "I-43m", "share_of_atoms": 0.061, "formation_energy_eV_per_atom": -0.258, "structure_is_from": "the Materials Project"}], "energy_above_that_mixture_meV_per_atom": 199}, "measured": ["Measured at 298 K: a = 3.811 Å, b = 10.342 Å, c = 10.844 Å, α = 65.84°, β = 85.83° and γ = 89.45° (Varughese et al., Crystal Growth & Design, 2015; COD 4516309). The relaxed volume is 4.9% smaller. In the measured cell, the relaxed fractional coordinates put every atom but H within 0.08 Å of its measured place, and every H within 0.28 Å. A measured place of H is often rough, above all where it was found with X-rays, which hardly see H and put it too near the atom that it is bonded to.", "Measured: volume 9.48 Å³/atom (298 K, diffraction)."], "notes_on_the_results": {"notes": ["DFT reaches this structure both by itself and after a learned potential has taken the relaxation's first steps. No distortion of lower symmetry was looked for, except any that an order of spins or orbitals brings, so the crystal may be unstable against one.", "The strongest bonds, judged by their lengths, form separate C₁₂H₁₀N₂ and C₇H₆O₄ groups, and the shortest contact between those is H–N at 1.53 Å. Between atoms other than H it is O–N at 2.58 Å.", "No moments survive from a start with parallel spins.", "The band gap is indirect, from the zone-boundary point k = (0, 0.5, 0.5) to the zone-boundary point k = (0.5, 0, 0.5). The least direct gap lies at the zone-boundary point k = (0, 0.5, 0). Here k is in the reciprocal axes of the conventional cell.", "In our tests on crystals of molecules, so narrow a gap in r²SCAN+rVV10 was typically 25 to 40% narrower than HSE06's, which may itself be too narrow."]}, "run_times": {"relaxation_and_ground_state": ["The learned potential PET-MAD, first guess at the structure, which DFT may not use (41 atoms): 26 s on 4 vCPUs (Intel Xeon).", "r²SCAN+rVV10 single point, 2 runs (41 atoms, 24 k-points, spin-polarised): 13 to 15 s each on 16 vCPUs (AMD EPYC).", "r²SCAN+rVV10 relaxation, 4 runs (41 atoms): from 11 s (24 k-points, 2 steps) to 34 s (24 k-points, 13 steps) on 16 vCPUs (AMD EPYC), summing to 93 s.", "r²SCAN+rVV10 single point with band energies, 2 runs (41 atoms, 24 k-points): 10 s (bands at 29 k-points) and 20 s (bands at 86 k-points) on 16 vCPUs (AMD EPYC).", "Together these used 42 vCPU-minutes."]}}